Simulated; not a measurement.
{"formula": "AgCuNi2F8", "space_group": "Cmmm", "property": "magnetic ordering temperature, exchange couplings and magnons", "method": {"name": "r²SCAN+U (U = 3 eV on Cu and 2.4 eV on Ni) fit to collinear orders' energies, with a classical Monte Carlo", "program": "The DFT code and UppASD 6.0.2", "known_error": "On oxides and fluorides with a U it was mostly too low, and came within a quarter of the measured ordering temperature for 7 of 9 in our first test but only 1 of 11 in a second, where it gave 0.1 to 2 times the measured one, and it was far too high for a ferromagnetic iodide."}, "notes": ["The couplings are from the energies of collinear orders, with the relaxed crystal held. 24 runs were made, in cells of up to 24 atoms. The k-meshes have 72 to 144 points.", "The Curie–Weiss temperature is much rougher than an ordering temperature, and can have the wrong sign where couplings compete.", "With a U the couplings and magnons may still be too strong. Classical spins order too low, which can hide that in the temperature.", "The remaining notes are on the crystal's structure and ground state.", "r²SCAN+U can choose the wrong magnetic order, or give one to a crystal that really has none.", "Where Cu is beyond divalent, the gap and the moments can be false: r²SCAN with a U gave both to LaCuO₃, whose films are paramagnetic metals (Wang et al., arXiv:2504.07369, 2025)."], "caution": "The crystal's structure or ground state is in some doubt; see the notes after the results.", "values": {"curie_temperature_K": null}, "structure": {"cell": {"a": 6.66, "b": 6.776, "c": 6.405}, "sites": [["Ag", "2a", 0, 0, 0], ["Cu", "2d", 0, 0, 0.5], ["Ni", "4l", 0, 0.5, 0.2614], ["F", "4i", 0, 0.3142, 0], ["F", "4j", 0, 0.3125, 0.5], ["F", "8o", 0.203, 0, 0.2799]], "relaxed_in": "r²SCAN+U (U = 3 eV on Cu and 2.4 eV on Ni)", "starting_structure": "a calculated one from the Alexandria database"}, "ground_state": {"method": "r²SCAN+U", "program": "dft", "energy_above_hull_meV_per_atom": 50, "magnetic_order": "ferrimagnetic"}, "notes_on_the_results": {"notes": ["Without a U, this fit gave KCuF₃ five times its measured temperature, so with spins on Cu none of the figures below is given as a value.", "They are fitted to E = −Σ J e·e over pairs of unit vectors, so a positive J favours parallel spins. There are 7 couplings, out to 3.8 Å, which take in those of longer bonds. Of the couplings, 2 are too small to tell from none, and taken as none. The fit misses the energies by 0.60 meV per spin, where those energies span 32 meV per spin. So large a misfit could hide weak couplings that matter, so the results are rough. The spins are Ag 1.0, Cu 1.0 and Ni 2.0 μB, by the orders' net moments. Divalent silver is like divalent copper, for which KCuF₃ came out over four times too warm, and it has hardly been tested here.", "The chief couplings in meV, each with the first atom's number of such neighbours and how their spins lie: Ag–Cu +2.55 (2 at 3.20 Å, parallel); Ni–Ni −6.25 (1 at 3.35 Å, parallel); Cu–Ni −5.83 (4 at 3.66 Å, opposed); Ag–Ni −2.72 (4 at 3.73 Å, opposed), −6.73 (4 at 3.78 Å, opposed).", "All of one atom's couplings add up to: Ag +42.9, Cu +28.4, Ni +24.3 meV. In such a sum each counts as positive where it favours this order. In the model, parallel spins lie 31 meV per spin above this order, with the structure held.", "In the model this order is stable against every small turn, so no spiral, canting or other order lies lower.", "In a classical Monte Carlo (UppASD) it orders at 85 K, against 120 K in mean field. The Curie–Weiss temperature is −110 K. In a ferrimagnet the Curie–Weiss temperature describes only the susceptibility far above the transition, and says little about the transition itself.", "Magnons, by UppASD's linear spin-wave theory without anisotropy: their band is 89 meV wide, and the stiffness D of ħω = Dq² is 251 meV Å², the geometric mean of three principal values that run from 140 to 380. That is an exchange stiffness A of 1.4 pJ/m.", "With the same couplings, quantum spins that all had one S would have mean-field and Curie–Weiss temperatures (S + 1)/S times as large as these classical ones. But the model's moments differ in size, and if the real spins do too, no such factor holds.", "The remaining notes are on the crystal's structure and ground state.", "The crystal has moments on Ag, which has no U, and in our tests on such compounds so narrow a gap in r²SCAN+U was typically a seventh of HSE06's."]}, "run_times": {"this_property": ["r²SCAN+U single point, 5 runs (12 atoms, 144 k-points, spin-polarised): 20 to 38 s each on 4 vCPUs (AMD EPYC), summing to 2.1 min.", "r²SCAN+U single point, 19 runs (24 atoms, 72 k-points, spin-polarised): 11 to 38 s each on 16 vCPUs (AMD EPYC), summing to 6.2 min.", "UppASD, classical Heisenberg Monte Carlo temperature scan with the model's ground state and spin waves (4 spins and 15 couplings per cell, supercells of some thousands of spins): 14 s on 16 vCPUs (Intel Xeon).", "Together these used 1.9 vCPU-hours."]}}